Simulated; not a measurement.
{"formula": "Pb2Bi2S5", "space_group": "P-3m1", "property": "refractive index and optical absorption", "method": {"name": "r²SCAN+rVV10 by independent particles, moved to HSE06's gap, without excitons, local fields, phonons or spin–orbit coupling", "program": "dft", "known_error": "In our test on PbTe, whose gap spin–orbit coupling nearly closes, this method falsely made it a solar cell of 28% efficiency."}, "notes": ["Local fields would lower the index and the absorption most for light polarised perpendicular to its layers. In our tests on four layered semiconductors, that index less the one within the layers was 0.2 to 0.6 too high, so a large birefringence may be half the real one, and a small one many times too small or of the wrong sign. If p, d or f levels of Pb and Bi form a band edge, spin–orbit coupling mixes them, which can brighten a weak or forbidden transition, though not one that parity forbids, and can shrink the spread between polarisations.", "The onsets share the error of HSE06's gap. In our tests on 56 compounds of Tl, Pb or Bi, HSE06 without spin–orbit coupling missed the measured gap by 0.5 eV on average, and was usually too wide.", "The remaining notes are on the crystal's structure and ground state.", "The ground state's two gaps alone don't show whether spin–orbit coupling has inverted the bands.", "Without spin–orbit coupling, the gap in r²SCAN+rVV10 of a compound of Pb, Bi or Po can be far wider than the real one, as it is in PbTe and Bi₂Te₃.", "With spin–orbit coupling a gap in r²SCAN+rVV10 is usually too narrow, unless the bands are inverted, so it needn't be nearer the real one than the gap without."], "caution": "Some of these results are doubtful; see the notes after them.", "structure": {"cell": {"a": 4.089, "c": 16.252}, "sites": [["Pb", "2d", "1/3", "2/3", 0.1093], ["Bi", "2c", 0, 0, 0.3308], ["S", "1a", 0, 0, 0], ["S", "2d", "1/3", "2/3", 0.4156], ["S", "2d", "1/3", "2/3", 0.7826]], "relaxed_in": "r²SCAN+rVV10", "starting_structure": "a calculated one from the Alexandria database"}, "values": {"refractive_index_at_long_wavelengths": 3.63, "electronic_permittivity": 13.2, "refractive_index_at_589_nm": 4.4, "refractive_index_at_589_nm_by_polarisation": {"across c": 4.45, "along c": 4.31}, "birefringence_at_long_wavelengths": 0.123, "birefringence_at_589_nm": 0.141, "abbe_number": null, "onset_of_direct_absorption_at_1_per_μm_eV": 1.57, "onset_above_band_gap_eV": 0.3, "onset_of_direct_absorption_at_10_per_μm_eV": 1.84, "direct_absorption_at_589_nm_per_μm": 8.3, "efficiency_of_an_ideal_solar_cell_0.5_μm_thick_by_direct_absorption_percent": 26.6}, "ground_state": {"method": "r²SCAN+rVV10", "program": "dft", "energy_above_hull_meV_per_atom": 23, "magnetic_order": "none"}, "notes_on_the_results": {"notes": ["Spin–orbit coupling takes much of HSE06's gap, so this spectrum, which lacks it, may be far from the real one.", "Every transition is moved up by 0.23 eV, which makes the least direct gap 1.27 eV, as in HSE06. That is also its band gap.", "The transition across r²SCAN+rVV10's least direct gap, at Γ, is weak: its Kane energy 2|p|²/m is 0.44 eV, as a mean over polarisations (0.00 across c and 1.3 along c). The first transition at that point whose mean Kane energy is 1 eV or more lies 1.30 eV higher.", "Some polarisation reaches 1 per μm at 1.34 eV, and at 1.64 eV all of them do, a spread of 0.30 eV. By axis, it is first reached at 1.64 eV across c and 1.34 eV along c. In between, the strongest absorption falls back to 1.8 per μm, at 1.63 eV.", "Up to 8 eV, the mean ε₂, smoothed by 0.1 eV, has a peak of 35 at 3.5 eV.", "Light of 589 nm lies above the direct gap, so the index there is the real part of a complex one, which we haven't tested and which can change fast with the wavelength. The mean index rises by 1.1447 from 656 to 486 nm, for an Abbe number of 3.0, which doesn't count, since the crystal absorbs at or near those wavelengths.", "Sunlight (AM1.5G) offers 36.6 mA/cm² above the band gap of 1.27 eV, of which a film 500 nm thick on a mirror, with no reflection at its front, absorbs 29.7. With only the radiative loss of a perfect absorber with that gap, a film's efficiency would be 26.6%.", "Spin–orbit coupling, which is left out, narrows the least direct gap by 0.58 eV, and may move the onsets by as much. The absorption at 589 nm could then be much stronger. A solar cell's efficiency could be far from this one.", "Spin–orbit coupling may invert these bands, which would make this spectrum's edge false."]}, "run_times": {"this_property": ["HSE06 single point with band energies (9 atoms, 98 k-points, bands at 5 k-points): 14 s on 16 vCPUs (AMD EPYC).", "r²SCAN+rVV10 single point with independent-particle optics (9 atoms, 98 k-points, 87 bands, k·p interpolation between the k-points): 19 s on 4 vCPUs (AMD EPYC).", "r²SCAN+rVV10 single point with independent-particle optics (9 atoms, 98 k-points, 1 k-point for the optics, 15 empty bands): 20 s on 4 vCPUs (Intel Xeon).", "Together these used 6.3 vCPU-minutes."]}}